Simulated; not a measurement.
{"formula": "SrPd3Te", "space_group": "I4mm", "property": "relaxed structure and formation energy", "method": {"name": "r²SCAN", "program": "dft", "known_error": "On compounds other than oxides and halides in our tests, it missed measured formation enthalpies by 0.06 eV per atom and volumes by 1.6% on average. Its competing phases and elements may have used any of our builds. Put on one zero, their energies agreed within 0.13 meV per atom in nine of ten, but about one magnetic run in fifty ended in another state."}, "notes": ["A learned potential took the relaxation's first steps, and DFT finished it. No distortion of lower symmetry was looked for, except any that an order of spins or orbitals brings, so the crystal may be unstable against one.", "The values with spin–orbit coupling rest on a further run, with no atom moved. All the others leave it out.", "The hull is built from a list of measured and predicted phases of these elements, in the same method. Most of those were relaxed by a learned potential and then loosely by DFT, which in a few left the potential's cell as it was.", "In our tests the cohesive energies of 22 transition metals missed by 0.4 eV per atom on average, and a compound carries its elements' errors in proportion.", "The states at the Fermi level are averaged over about 0.1 eV.", "A label such as Pd1 counts that element's sites, in the structure's order.", "Our list of phases has no other structure of this formula, so none was compared."], "structure": {"cell": {"a": 4.446, "c": 10.999}, "sites": [["Sr", "2a", 0, 0, 0], ["Pd", "2a", 0, 0, 0.4071], ["Pd", "4b", 0, 0.5, 0.2631], ["Te", "2a", 0, 0, 0.6389]], "relaxed_in": "r²SCAN", "before_relaxation": {"source": "a calculated one from the Alexandria database", "space_group": "I4mm", "cell": {"a": 4.435, "c": 11.279}, "sites": [["Sr", "2a", 0, 0, 0], ["Pd", "2a", 0, 0, 0.411], ["Pd", "4b", 0, 0.5, 0.2651], ["Te", "2a", 0, 0, 0.639]]}}, "values": {"formation_energy_eV_per_atom": -0.642, "energy_above_hull_meV_per_atom": 175, "cohesive_energy_eV_per_atom": 3.91, "band_gap_eV": 0.0, "states_at_fermi_level_per_eV_per_atom": 0.78, "unenhanced_sommerfeld_coefficient_mJ_per_K2_per_mol_of_atoms": 1.85, "density_g_per_cm3": 8.16, "volume_Å3_per_atom": 21.75, "magnetic_order": "none", "formation_energy_with_spin_orbit_eV_per_atom": -0.633, "band_gap_with_spin_orbit_eV": 0.0, "states_at_fermi_level_with_spin_orbit_per_eV_per_atom": 0.75, "dimensions_of_bonding": 3, "is_polar": true, "nearest_neighbours_Å": {"Pd–Te": 2.55, "Sr–Pd": 3.31}, "neighbours": {"Sr": "12 Pd (4 at 3.31, 4 at 3.43 and 4 at 3.65 Å) and 4 Te at 3.50 Å [1 more Te at 3.97 Å]", "Pd1": "1 Te at 2.55 Å, 4 Pd at 2.73 Å and 4 Sr at 3.31 Å", "Pd2": "2 Te at 2.61 Å, 6 Pd (2 at 2.73 and 4 at 3.14 Å) and 4 Sr (2 at 3.43 and 2 at 3.65 Å)", "Te": "5 Pd (1 at 2.55 and 4 at 2.61 Å) and 4 Sr at 3.50 Å"}, "lowest_mixture_of_other_formulas": [{"formula": "Pd", "share_of_atoms": 0.6}, {"formula": "SrTe", "space_group": "Fm-3m", "share_of_atoms": 0.4, "formation_energy_eV_per_atom": -2.041, "structure_is_from": "the Materials Project"}], "energy_above_that_mixture_meV_per_atom": 175}, "notes_on_the_results": {"notes": ["Through its 4 Te, Sr shares edges with 4 Sr, and corners with 4 Sr (Sr–Te–Sr 128°). That count leaves out Pd.", "The formation energy is relative to fcc Sr (ferromagnetic in r²SCAN, unlike the real metal; the moments lower that metal by about 8 meV per Sr atom), fcc Pd (ferromagnetic in r²SCAN, unlike the real metal; the moments lower that metal by about 10 meV per Pd atom) and trigonal Te.", "No lower state came from starting with parallel or opposed spins."]}, "run_times": {"relaxation_and_ground_state": ["The learned potential PET-MAD, first guess at the structure, which DFT may not use (5 atoms): 16 s on 4 vCPUs (AMD EPYC).", "r²SCAN single point, 10 runs: from 6 s (5 atoms, 288 k-points, light settings) to 13 s (10 atoms, 144 k-points, spin-polarised, light settings) on 4 vCPUs (AMD EPYC), summing to 1.8 min.", "r²SCAN single point (10 atoms, 144 k-points, spin-polarised, light settings): 11 s on 16 vCPUs (AMD EPYC).", "r²SCAN relaxation, 2 runs (5 atoms, 5 steps): 25 s (864 k-points) and 28 s (400 k-points) on 4 vCPUs (AMD EPYC).", "r²SCAN single point with band energies (5 atoms, 400 k-points, bands at 184 k-points): 22 s on 4 vCPUs (AMD EPYC).", "r²SCAN single point with density of states (5 atoms, 243 k-points, 1,944-point k-mesh for the density of states): 29 s on 4 vCPUs (AMD EPYC).", "r²SCAN+SOC single point with density of states (5 atoms, 243 k-points, 1,944-point k-mesh for the density of states): 19 s on 16 vCPUs (AMD EPYC).", "Together these used 23 vCPU-minutes."]}}